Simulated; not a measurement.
{"formula": "Na2Al2SnS6", "space_group": "C2/m", "property": "orbital make-up of the electronic states", "method": {"name": "r²SCAN, with Löwdin's projections of the states", "program": "our DFT code", "known_error": "In our tests on 61 crystals, our DFT code and VASP agreed within 0.05 eV on a centre and 1 point on a share nine times in ten, but another choice of orbitals often changes a share by 10 to 60% of itself, and typically moves a centre by 0.1 eV, or by 0.3 for an early metal's d and 0.7 for a metal's p."}, "notes": ["Our DFT code projects the states on free atoms' orbitals, made orthogonal by Löwdin's method, and our own script averages over energy, so counts and shares are approximate.", "A shell's centre is the mean energy of the middle 80% of its filled states, over all its element's atoms, and its marks are the means around their 10% and 90% points. Its count includes its share of the bonds, so a formally empty shell has one too.", "Energies are from the valence-band top, and states are counted down to −17 eV. A shell may have gaps between its marks, so its centre is a mean and needn't be a level. Weight in a distant band can pull a mark far out, and the centre too.", "The shares of the highest filled and the lowest empty state are means over any states that are degenerate with them. Those within 0.3 eV can differ, since a flatter band nearby can outweigh that state.", "The rest of the states lies in shells that aren't named, such as most elements' outer s, or in no orbital, as between the atoms. Most metals' empty p shells aren't projected on, so their neighbours' counts and shares take in part of that weight.", "These states are calculated without spin–orbit coupling, which would split Sn 5p.", "The remaining notes are on the crystal's structure and ground state.", "The gap in r²SCAN is typically 20 to 30% too narrow, by our tests."], "structure": {"cell": {"a": 6.175, "b": 10.771, "c": 7.042, "beta": 106.55}, "sites": [["Na", "4g", 0, 0.1632, 0], ["Al", "4h", 0, 0.331, 0.5], ["Sn", "2c", 0, 0, 0.5], ["S", "4i", 0.2799, 0, 0.2982], ["S", "8j", 0.2381, 0.174, 0.7036]], "relaxed_in": "r²SCAN", "starting_structure": "a calculated one from the Alexandria database"}, "values": {"filled_shells": {"Al 3p": {"electrons_per_atom": 1.7, "centre_eV": null, "lower_mark_eV": null, "upper_mark_eV": -1.5}, "Sn 5s": {"electrons_per_atom": 1.1, "centre_eV": -7.53, "lower_mark_eV": -13.4, "upper_mark_eV": -5.1}, "Sn 5p": {"electrons_per_atom": 2.0, "centre_eV": null, "lower_mark_eV": null, "upper_mark_eV": -1.8}, "S 3p": {"electrons_per_atom": 4.8, "centre_eV": -1.98, "lower_mark_eV": -4.7, "upper_mark_eV": -0.4}}, "shares_within_0.3_eV_of_the_valence_band_top_percent": {"S 3p": 95, "Al 3p": 2, "Sn 5p": 1, "the rest": 2}, "shares_within_0.3_eV_of_the_conduction_band_bottom_percent": {"S 3p": 44, "Sn 5s": 36, "Al 3p": 2, "the rest": 17}, "shares_of_the_highest_filled_state_percent": {"S 3p": 96, "Al 3p": 2, "Sn 5p": 1, "the rest": 2}, "shares_of_the_lowest_empty_state_percent": {"S 3p": 42, "Sn 5s": 32, "the rest": 27}}, "ground_state": {"method": "r²SCAN", "program": "our DFT code", "energy_above_hull_meV_per_atom": 18, "magnetic_order": "none"}, "notes_on_the_results": {"notes": ["Part of Al 3p lies far down, among the s bands, which pull its lower mark down to −12.7 eV, and can pull its centre too, which comes out at −6.37 eV, so neither is given as a value.", "Part of Sn 5p lies far down, among the s bands, which pull its lower mark down to −12.5 eV, and can pull its centre too, which comes out at −5.62 eV, so neither is given as a value."]}, "run_times": {"this_property": ["Our DFT code, r²SCAN single point with density of states (11 atoms, 100 k-points, 968-point k-mesh for the density of states): 40 s on 16 vCPUs (Intel Xeon)."]}}